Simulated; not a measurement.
{"formula": "CaSi3", "space_group": "I4/mmm", "property": "plasma frequency and Fermi velocity", "method": {"name": "r²SCAN", "program": "The DFT code and BoltzTraP2 26.3.1", "known_error": "In our tests on 28 metals, its plasma frequencies missed the measured ones by 13% in the median and were mostly too high, most of all in the magnets Fe and FeSn, at 1.7 and 2.6 times the measured."}, "notes": ["BoltzTraP2 interpolated the bands from 8626 irreducible k-points. The sums over the Fermi surface are at 300 K, without spin–orbit coupling. The plasma frequency is Drude's, unscreened. All electrons are taken to have one mean free path λ, which isn't calculated. Correlations that make electrons heavier are left out."], "values": {"plasma_frequency_eV": 4.56, "rms_fermi_velocity_1e5_m_per_s": 7.32, "resistivity_times_mean_free_path_1e-16_ohm_m2": 18.3, "lowest_plasma_frequency_eV": 2.91, "highest_plasma_frequency_eV": 5.19, "resistivity_times_mean_free_path_along_best_axis_1e-16_ohm_m2": 14.3, "resistivity_times_mean_free_path_along_worst_axis_1e-16_ohm_m2": 40.9}, "structure": {"cell": {"a": 7.215, "c": 11.397}, "sites": [["Ca", "4d", 0, 0.5, 0.25], ["Ca", "4e", 0, 0, 0.177], ["Si", "8i", 0.3353, 0, 0], ["Si", "16m", 0.188, 0.188, 0.3959]], "relaxed_in": "r²SCAN", "starting_structure": "a calculated one from the Materials Project"}, "ground_state": {"method": "r²SCAN", "program": "dft", "energy_above_hull_meV_per_atom": 163, "magnetic_order": "none"}, "notes_on_the_results": {"notes": ["The plasma frequency is 5.19 eV in the ab plane and 2.91 along c, with a root mean square of 4.56.", "The resistivity times λ is 14.3 × 10⁻¹⁶ Ω m² in the ab plane and 40.9 along c, with a harmonic mean of 18.3."]}, "run_times": {"this_property": ["r²SCAN single point with band energies, 18 runs (16 atoms, 144 k-points): from 8 s (bands at 30 k-points) to 47 s (bands at 1,582 k-points) on 16 vCPUs, summing to 7.9 min.", "BoltzTraP2, band interpolation and Boltzmann transport, 5 runs (16 atoms): from 5 s (5 bands, 30 irreducible k-points) to 19 s (6 bands, 1,183 irreducible k-points) on 4 vCPUs (AMD EPYC), summing to 52 s.", "BoltzTraP2, band interpolation and Boltzmann transport, 2 runs (16 atoms, 6 bands): 52 s (3,165 irreducible k-points) and 6.0 min (8,626 irreducible k-points) on 32 vCPUs (AMD EPYC).", "Together these used 5.8 vCPU-hours."]}}